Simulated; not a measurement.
{"formula": "Rb2KGdCl6", "space_group": "Fm-3m", "property": "relaxed structure and formation energy", "method": {"name": "r²SCAN+rVV10", "program": "dft"}, "notes": ["A learned potential took the relaxation's first steps, and DFT finished it. No distortion of lower symmetry was looked for, except any that an order of spins or orbitals brings, so the crystal may be unstable against one.", "The hull is built from a list of measured and predicted phases of these elements, in the same method. Most of those were relaxed by a learned potential and then loosely by DFT, which in a few left the potential's cell as it was.", "The formation energy is relative to bcc Rb, bcc K, ferromagnetic hcp Gd and Cl₂ molecules.", "Our list of phases has no other structure of this formula, so none was compared.", "The relaxed crystal is itself among the listed phases, one from the Materials Project.", "The gap of a halide in r²SCAN+rVV10 is typically 25 to 35% too narrow, by our tests.", "r²SCAN+rVV10 can choose the wrong magnetic order, or give one to a crystal that really has none."], "caution": "Some of these results are doubtful; see the notes after them.", "values": {"formation_energy_eV_per_atom": -2.436, "energy_above_hull_meV_per_atom": 72, "cohesive_energy_eV_per_atom": 3.91, "band_gap_eV": 4.63, "gap_is_direct": true, "least_direct_gap_eV": 4.63, "density_g_per_cm3": 2.83, "volume_Å3_per_atom": 34.02, "magnetic_order": "ferromagnetic", "kind_of_order_is_decided_in_this_method": false, "net_moment_μB_per_formula_unit": 7.0, "dimensions_of_bonding": 3, "is_polar": false, "nearest_neighbours_Å": {"Gd–Cl": 2.64, "K–Cl": 2.9, "Rb–Cl": 3.92}, "neighbours": {"Rb": "12 Cl at 3.92 Å [RbCl₁₂ cuboctahedron]", "K": "6 Cl at 2.90 Å [KCl₆ octahedron]", "Gd": "6 Cl at 2.64 Å [GdCl₆ octahedron]", "Cl": "1 Gd at 2.64 Å, 1 K at 2.90 Å and 4 Rb at 3.92 Å"}, "lowest_mixture_of_other_formulas": [{"formula": "Rb2GdCl5", "space_group": "Pnma", "share_of_atoms": 0.8, "formation_energy_eV_per_atom": -2.562, "structure_is_from": "the Materials Project"}, {"formula": "KCl", "space_group": "Fm-3m", "share_of_atoms": 0.2, "formation_energy_eV_per_atom": -2.288, "structure_is_from": "the Materials Project"}], "energy_above_that_mixture_meV_per_atom": 72}, "structure": {"cell": {"a": 11.081}, "sites": [["Rb", "8c", 0.25, 0.25, 0.25], ["K", "4a", 0, 0, 0], ["Gd", "4b", 0.5, 0.5, 0.5], ["Cl", "24e", 0.2619, 0, 0]], "relaxed_in": "r²SCAN+rVV10", "before_relaxation": {"source": "a calculated one from the Materials Project", "space_group": "Fm-3m", "cell": {"a": 11.33}, "sites": [["Rb", "8c", 0.25, 0.25, 0.25], ["K", "4a", 0, 0, 0], ["Gd", "4b", 0.5, 0.5, 0.5], ["Cl", "24e", 0.2648, 0, 0]]}}, "notes_on_the_results": {"notes": ["The magnetic order is undecided, since the lowest states are too close to rank with confidence. The spins lie 7.8 Å or more apart and hardly couple, so they would be paramagnetic at all but the lowest temperatures.", "The band gap is direct, at Γ. Both edges of the gap belong to the minority spin."], "on_the_method": {"known_error": "On compounds with a large volume per atom in our tests, it missed measured formation enthalpies by 0.06 eV per atom and volumes by 1.7% on average. Its competing phases and elements may have used any of our builds. Put on one zero, their energies agreed within 0.13 meV per atom in nine of ten, but about one magnetic run in fifty ended in another state."}}, "run_times": {"relaxation_and_ground_state": ["r²SCAN+rVV10 single point, 5 runs (spin-polarised): from 10 s (10 atoms, 32 k-points, light settings) to 24 s (20 atoms, 8 k-points, light settings) on 4 vCPUs (Intel Xeon), summing to 72 s.", "r²SCAN+rVV10 relaxation, 3 runs (10 atoms, spin-polarised): from 11 s (3×3×3 k-mesh, 5 steps) to 17 s (128 k-points, 2 steps) on 4 vCPUs (Intel Xeon), summing to 44 s.", "r²SCAN+rVV10 relaxation (20 atoms, 64 k-points, spin-polarised, 2 steps): 12 s on 16 vCPUs (Intel Xeon 6975P-C).", "r²SCAN+rVV10 single point with band energies, 2 runs (10 atoms, 128 k-points, spin-polarised): 14 s (bands at 2 k-points) and 16 s (bands at 20 k-points) on 4 vCPUs.", "Together these used 13 vCPU-minutes."]}}